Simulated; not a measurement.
{"formula": "MgSnTeO6", "space_group": "P-31c", "property": "electric field gradients and quadrupole couplings", "method": {"name": "r²SCAN", "program": "dft", "known_error": "In our tests on 74 crystals, 83 quadrupole couplings of various elements lay typically 10% from the measured ones, and within 25% four times in five, though small ones can be far off."}, "notes": ["The gradients are for atoms at rest. Vzz is the tensor's principal value of largest size. A coupling is the size of eQVzz/h, for the isotope's tabulated quadrupole moment Q (Stone, IAEA, INDC(NDS)-0833, 2021).", "Spin–orbit coupling is left out, which can move the gradients at and beside Sn and Te. In our tests it moved some heavy elements' by next to nothing, and Bi's in Bi₂Se₃ by over half.", "The remaining notes are on the crystal's structure and ground state.", "The gap in r²SCAN is typically 20 to 30% too narrow, by our tests."], "caution": "Some of these results are doubtful; see the notes after them.", "structure": {"cell": {"a": 5.198, "c": 9.012}, "sites": [["Mg", "2b", 0, 0, 0], ["Sn", "2c", "1/3", "2/3", 0.25], ["Te", "2d", "2/3", "1/3", 0.25], ["O", "12i", -0.0195, 0.3405, 0.1319]], "relaxed_in": "r²SCAN", "starting_structure": "a guess, made by putting other elements into a known structure and scaling its cell"}, "values": {"sites": {"Mg": {"Vzz_1e21_V_per_m2": 0.164, "asymmetry": 0.0, "Vzz_axis": "along c", "isotope": "25Mg", "quadrupole_coupling_size_MHz": 0.79, "highest_NQR_line_MHz": 0.237}, "Sn": {"Vzz_1e21_V_per_m2": 7.65, "asymmetry": 0.0}, "Te": {"Vzz_1e21_V_per_m2": 3.91, "asymmetry": 0.0}, "O": {"Vzz_1e21_V_per_m2": -11.1, "asymmetry": 0.82, "isotope": "17O", "quadrupole_coupling_size_MHz": 6.87, "highest_NQR_line_MHz": 1.87}}}, "ground_state": {"method": "r²SCAN", "program": "dft", "energy_above_hull_meV_per_atom": 67, "magnetic_order": "none"}, "notes_on_the_results": {"notes": ["Where the asymmetry is near 1, Vzz's sign and axis say little.", "The remaining notes are on the crystal's structure and ground state.", "The crystal lies 67 meV per atom above another structure of this formula, one built by analogy with a form of MnSnTeO₆, in space group P321."]}, "run_times": {"this_property": ["r²SCAN single point with electric field gradients (18 atoms, 196 k-points): 14 s on 4 vCPUs (Intel Xeon)."]}}